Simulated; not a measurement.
{"series": "Exchange of X in InX3 with HF, in the gas", "what_changes": "the ligand X", "about": "These values are gathered from the members' own records, and the series may have further members that aren't given here. A pair of members is compared in the methods that have both. The methods disagree on it if two put it in opposite orders, each by more than any stated margin, and it's otherwise too close to tell if one is within that margin. Signs are counted likewise. A percentage is null where the mean size is within the margin. Agreement between methods doesn't show that they're right.", "quantities": [{"quantity": "the reaction's enthalpy at 298 K, in kJ/mol", "methods_and_checks": ["Single points, in Gaussian bases, on PBE0-D3(BJ) structures, with shared vibrational and spin–orbit terms. CCSD(T) is in a triple-zeta basis, with MP2's correction to quadruple zeta. A member may never have been made. The check that follows covers only the members that are marked as within it. On 30 measured exchange enthalpies (nearly all the mean, per ligand, of replacing all of a centre's halides, methyls or hydrides with HF or water), ωB97M-V is off by a mean of 5 kJ/mol (11%), and passes the marks that were set beforehand."], "members": [{"member": "InH3 (X = H)", "ωB97M-V": -64.6, "PBE0-D3(BJ)": -59.3, "r²SCAN-D4": -76.6, "ωB97M(2)": -66.9, "CCSD(T)": -63.2}, {"member": "InMe3 (X = Me)", "ωB97M-V": -115.6, "PBE0-D3(BJ)": -111.9, "r²SCAN-D4": -127.7, "ωB97M(2)": -117.2, "CCSD(T)": -110.1}, {"member": "InEt3 (X = Et)", "ωB97M-V": -125.0, "PBE0-D3(BJ)": -121.4, "r²SCAN-D4": -138.3, "ωB97M(2)": -126.6, "CCSD(T)": -118.7}, {"member": "InCl3 (X = Cl)", "ωB97M-V": 53.4, "PBE0-D3(BJ)": 58.8, "r²SCAN-D4": 50.0, "ωB97M(2)": 52.9, "CCSD(T)": 57.4}, {"member": "InBr3 (X = Br)", "ωB97M-V": 70.5, "PBE0-D3(BJ)": 78.5, "r²SCAN-D4": 67.2, "ωB97M(2)": 73.3, "CCSD(T)": 77.1}, {"member": "InI3 (X = I)", "ωB97M-V": 79.5, "PBE0-D3(BJ)": 90.4, "r²SCAN-D4": 76.0, "ωB97M(2)": 84.5, "CCSD(T)": 88.7}, {"member": "In(NMe2)3 (X = NMe2, dimethylamido)", "ωB97M-V": -69.6, "PBE0-D3(BJ)": -67.0, "r²SCAN-D4": -75.9, "ωB97M(2)": -68.2, "CCSD(T)": -60.2}, {"member": "In(NEtMe)3 (X = NEtMe, ethylmethylamido)", "ωB97M-V": -70.0, "PBE0-D3(BJ)": -68.8, "r²SCAN-D4": -78.4, "ωB97M(2)": -69.5, "CCSD(T)": -61.8}, {"member": "In(NEt2)3 (X = NEt2, diethylamido)", "ωB97M-V": -67.0, "PBE0-D3(BJ)": -66.2, "r²SCAN-D4": -77.3, "ωB97M(2)": -66.6, "CCSD(T)": -57.9}, {"member": "In(OMe)3 (X = OMe, methoxo)", "ωB97M-V": -38.1, "PBE0-D3(BJ)": -35.8, "r²SCAN-D4": -39.4, "ωB97M(2)": -35.2, "CCSD(T)": -29.6}, {"member": "In(OEt)3 (X = OEt, ethoxo)", "ωB97M-V": -31.1, "PBE0-D3(BJ)": -29.5, "r²SCAN-D4": -32.8, "ωB97M(2)": -27.6, "CCSD(T)": -21.4}, {"member": "In(OiPr)3 (X = OiPr, isopropoxo)", "ωB97M-V": -24.7, "PBE0-D3(BJ)": -24.2, "r²SCAN-D4": -27.4, "ωB97M(2)": -20.9, "CCSD(T)": -14.6}, {"member": "In(OtBu)3 (X = OtBu, tert-butoxo)", "ωB97M-V": -22.8, "PBE0-D3(BJ)": -23.1, "r²SCAN-D4": -26.5, "ωB97M(2)": -18.6, "CCSD(T)": -12.2}, {"member": "In(acac)3 (X = acac, acetylacetonato)", "ωB97M-V": 39.5, "PBE0-D3(BJ)": 31.7, "r²SCAN-D4": 34.9, "ωB97M(2)": 42.1}, {"member": "In(iPr-fmd)3 (X = iPr-fmd, N,N'-diisopropylformamidinato)", "ωB97M-V": 9.5, "PBE0-D3(BJ)": 6.0, "r²SCAN-D4": -0.9, "ωB97M(2)": 9.8}], "agreement": {"margin": 4.0, "all methods": {"on_each_member's_sign": {"agree": 14, "disagree": 0, "too_close_to_tell": 1}, "on_each_pair's_order": {"agree": 98, "disagree": 1, "too_close_to_tell": 6}}, "PBE0-D3(BJ) against ωB97M-V": {"on_each_member's_sign": {"agree": 15, "disagree": 0}, "on_each_pair's_order": {"agree": 100, "disagree": 0, "too_close_to_tell": 5}, "mean_difference": 2.29, "mean_absolute_difference_as_percent_of_the_mean_size": 6.5, "mean_absolute_difference_in_changes_between_members_as_percent_of_their_mean_size": 6.7}, "r²SCAN-D4 against ωB97M-V": {"on_each_member's_sign": {"agree": 14, "disagree": 0, "too_close_to_tell": 1}, "on_each_pair's_order": {"agree": 98, "disagree": 0, "too_close_to_tell": 7}, "mean_difference": -6.47, "mean_absolute_difference_as_percent_of_the_mean_size": 11.0, "mean_absolute_difference_in_changes_between_members_as_percent_of_their_mean_size": 6.5}, "ωB97M(2) against ωB97M-V": {"on_each_member's_sign": {"agree": 15, "disagree": 0}, "on_each_pair's_order": {"agree": 98, "disagree": 0, "too_close_to_tell": 7}, "mean_difference": 1.43, "mean_absolute_difference_as_percent_of_the_mean_size": 3.8, "mean_absolute_difference_in_changes_between_members_as_percent_of_their_mean_size": 3.7}, "CCSD(T) against ωB97M-V": {"on_each_member's_sign": {"agree": 13, "disagree": 0}, "on_each_pair's_order": {"agree": 71, "disagree": 0, "too_close_to_tell": 7}, "mean_difference": 7.58, "mean_absolute_difference_as_percent_of_the_mean_size": 11.9, "mean_absolute_difference_in_changes_between_members_as_percent_of_their_mean_size": 4.1}}}, {"quantity": "the saddle point's enthalpy over the separate reactants at 298 K, in kJ/mol", "methods_and_checks": ["Single points, in Gaussian bases, on PBE0-D3(BJ) structures, with shared vibrational and spin–orbit terms. CCSD(T) is in a triple-zeta basis, with MP2's correction to quadruple zeta. A member may never have been made. The check that follows covers only the members that are marked as within it. A check on 9 measured activation energies (of β-hydride elimination from alkyls of B, Al and Ga, and of the decay of SiH4, Si2H6 and GeH4) missed its marks, as only 5 gave a saddle in PBE0. With ωB97M-V added for such saddles, 9 of the same cases give one, and ωB97M-V is off by a mean of 10 kJ/mol (6.3%), and most on Si2H6, whose saddle lies under its products. Its changes between like molecules are 83% off, and too few are clear for a verdict. Any complex of the two reactants isn't calculated here. Where a Lewis acid meets a base such as NH3 or H2O, the barrier from their complex can be higher by 100 kJ/mol or more."], "members": [{"member": "InH3 (X = H)", "ωB97M-V": 11.9, "PBE0-D3(BJ)": 6.1, "r²SCAN-D4": -11.1, "ωB97M(2)": 13.1, "CCSD(T)": 19.2}, {"member": "InMe3 (X = Me)", "ωB97M-V": 1.2, "PBE0-D3(BJ)": -4.1, "r²SCAN-D4": -19.7, "ωB97M(2)": 4.9, "CCSD(T)": 10.3}, {"member": "InEt3 (X = Et)", "note": "The saddle lies below the separate reactants, which first bind to each other.", "ωB97M-V": -5.3, "PBE0-D3(BJ)": -9.8, "r²SCAN-D4": -25.1, "ωB97M(2)": -1.5, "CCSD(T)": 3.3}, {"member": "InCl3 (X = Cl)", "note": "PBE0-D3(BJ) gave no saddle here that could be followed down to both sides, so for this barrier the structures and vibrations of the saddle and the reactants are ωB97M-V's. In enthalpy the saddle lies below the separate products, so parting those takes more than this barrier.", "ωB97M-V": 5.6, "PBE0-D3(BJ)": 6.5, "r²SCAN-D4": -9.0, "ωB97M(2)": 6.3, "CCSD(T)": 12.2}, {"member": "InBr3 (X = Br)", "note": "PBE0-D3(BJ) gave no saddle here that could be followed down to both sides, so for this barrier the structures and vibrations of the saddle and the reactants are ωB97M-V's. In enthalpy the saddle lies below the separate products, so parting those takes more than this barrier. ", "ωB97M-V": 26.6, "PBE0-D3(BJ)": 29.6, "r²SCAN-D4": 13.6, "ωB97M(2)": 29.1, "CCSD(T)": 33.3}, {"member": "InI3 (X = I)", "note": "PBE0-D3(BJ) gave no saddle here that could be followed down to both sides, so for this barrier the structures and vibrations of the saddle and the reactants are ωB97M-V's. In enthalpy the saddle lies below the separate products, so parting those takes more than this barrier.", "ωB97M-V": 44.7, "PBE0-D3(BJ)": 47.2, "r²SCAN-D4": 30.1, "ωB97M(2)": 48.5, "CCSD(T)": 52.8}, {"member": "In(acac)3 (X = acac, acetylacetonato)", "note": "In enthalpy the saddle lies below the separate products, so parting those takes more than this barrier.", "ωB97M-V": 7.5, "PBE0-D3(BJ)": 9.6, "r²SCAN-D4": -2.8, "ωB97M(2)": 15.4}], "agreement": {"margin": 4.0, "all methods": {"on_each_member's_sign": {"agree": 2, "disagree": 3, "too_close_to_tell": 2}, "on_each_pair's_order": {"agree": 17, "disagree": 1, "too_close_to_tell": 3}}, "PBE0-D3(BJ) against ωB97M-V": {"on_each_member's_sign": {"agree": 6, "disagree": 0, "too_close_to_tell": 1}, "on_each_pair's_order": {"agree": 18, "disagree": 0, "too_close_to_tell": 3}, "mean_difference": -1.01, "mean_absolute_difference_as_percent_of_the_mean_size": 23.4, "mean_absolute_difference_in_changes_between_members_as_percent_of_their_mean_size": 23.5}, "r²SCAN-D4 against ωB97M-V": {"on_each_member's_sign": {"agree": 3, "disagree": 2, "too_close_to_tell": 2}, "on_each_pair's_order": {"agree": 18, "disagree": 1, "too_close_to_tell": 2}, "mean_difference": -16.6, "mean_absolute_difference_as_percent_of_the_mean_size": 113.0, "mean_absolute_difference_in_changes_between_members_as_percent_of_their_mean_size": 28.5}, "ωB97M(2) against ωB97M-V": {"on_each_member's_sign": {"agree": 5, "disagree": 0, "too_close_to_tell": 2}, "on_each_pair's_order": {"agree": 18, "disagree": 0, "too_close_to_tell": 3}, "mean_difference": 3.37, "mean_absolute_difference_as_percent_of_the_mean_size": 23.0, "mean_absolute_difference_in_changes_between_members_as_percent_of_their_mean_size": 13.6}, "CCSD(T) against ωB97M-V": {"on_each_member's_sign": {"agree": 4, "disagree": 0, "too_close_to_tell": 2}, "on_each_pair's_order": {"agree": 14, "disagree": 0, "too_close_to_tell": 1}, "mean_difference": 7.73, "mean_absolute_difference_as_percent_of_the_mean_size": 48.7, "mean_absolute_difference_in_changes_between_members_as_percent_of_their_mean_size": 5.7}}}]}